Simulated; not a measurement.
{"formula": "BaSr3Ca9", "space_group": "Cc", "property": "Bader charges", "method": {"name": "r²SCAN, with Bader's analysis of the density", "program": "our DFT code", "known_error": "In our tests on over 100 crystals, our DFT code's and VASP's mean charges of an element differed by 0.01 e in the median, and by about 0.3 e at most, in perchlorates, where our DFT code's match a calculation with all the electrons."}, "notes": ["Sites are numbered by element in the order of the structure's list, and are given only where an element's atoms differ by 0.05 e or more.", "A Bader charge is not an oxidation state: in a salt it's usually smaller, and in an alloy it also counts how the atoms share the space.", "Our own script averages the atoms' charges, and gives any maximum of the density on a bond between two like atoms of a non-metal or metalloid to those atoms.", "Electrons between the atoms, as in an electride, count as an atom's unless the density has a maximum there."], "caution": "The crystal's structure or ground state is in some doubt; see the notes after the results.", "values": {"mean_charges_e": {"Ba": 0.55, "Sr": 0.71, "Ca": -0.3}, "charges_of_unlike_sites_e": {"Sr1": 0.39, "Sr2": 0.85, "Sr3": 0.89, "Ca1": -0.61, "Ca2": -0.14, "Ca3": -0.04, "Ca4": -0.05, "Ca5": -1.56, "Ca6": -0.63, "Ca7": 0.05, "Ca8": 0.29, "Ca9": 0.01}, "mean_basin_volumes_Å3": {"Ba": 44.5, "Sr": 37.2, "Ca": 52.1}}, "structure": {"cell": {"a": 17.386, "b": 10.392, "c": 13.932, "beta": 96.67}, "sites": [["Ba", "4a", 0, 0.0524, 0], ["Sr", "4a", 0.0812, 0.1072, 0.275], ["Sr", "4a", 0.1444, 0.4512, 0.2322], ["Sr", "4a", 0.3235, 0.1741, 0.3656], ["Ca", "4a", 0.0681, 0.3928, 0.9593], ["Ca", "4a", 0.1614, 0.2561, 0.538], ["Ca", "4a", 0.216, 0.181, 0.8025], ["Ca", "4a", 0.2379, 0.1134, 0.0785], ["Ca", "4a", 0.2833, 0.4484, 0.9903], ["Ca", "4a", 0.358, 0.4513, 0.7403], ["Ca", "4a", 0.4101, 0.1151, 0.6503], ["Ca", "4a", 0.4313, 0.1728, 0.9292], ["Ca", "4a", 0.4869, 0.2475, 0.1982]], "relaxed_in": "r²SCAN", "starting_structure": "a calculated one from the Alexandria database"}, "ground_state": {"method": "r²SCAN", "program": "our DFT code", "energy_above_hull_meV_per_atom": 64, "magnetic_order": "none", "kind_of_order_is_decided_in_this_method": false}, "notes_on_the_results": {"notes": ["The remaining notes are on the crystal's structure and ground state.", "A rougher run with a net moment of 2 μB held in the primitive cell lay 12.4 meV per atom lower, so a state with moments probably lies lower."]}, "run_times": {"this_property": ["Our DFT code, r²SCAN single point with Bader charges (26 atoms, 75 k-points): 1.7 min on 16 vCPUs (Intel Xeon)."]}}